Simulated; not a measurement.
{"formula": "PrFe2", "space_group": "Fd-3m", "property": "relaxed structure and formation energy", "method": {"name": "r²SCAN", "program": "our DFT code", "known_error": "On magnetic metals in our tests, it missed measured formation enthalpies by 0.08 eV per atom and volumes by 2% on average. Its competing phases and elements may have used one too. Put on one zero, their energies agreed within 0.13 meV per atom in nine of ten, but about one magnetic run in fifty ended in another state."}, "notes": ["A learned potential took the relaxation's first steps, and DFT finished it. No distortion of lower symmetry was looked for, except any that an order of spins or orbitals brings, so the crystal may be unstable against one.", "The hull is built from a list of measured and predicted phases of these elements, in the same method. Most of those were relaxed by a learned potential and then loosely by DFT, which in a few left the potential's cell as it was.", "The states at the Fermi level are averaged over about 0.1 eV.", "A real form can lie above another if it is made at high pressure or temperature. DFT can also misrank two forms, as r²SCAN puts rutile above anatase, and hcp Co above bcc.", "Pr is calculated as trivalent, with its 4f electrons held in the core, so their moment and levels are left out. Its PAW file is pslibrary's, regenerated with an added f projector that was set by agreement with VASP.", "Holding 4f in the core leaves false steps in formation energy from one lanthanide to the next. The energy above the hull mostly cancels these steps. r²SCAN puts the magnetic metals Cr, Fe and Co too low in energy beside many of their compounds, so one that has been made can seem unstable, most of all where that element is among its competing phases. In our tests, the formation energies of CoSb, Co₂P, Zr₂Co, HfCo₂, FeGe, FeSi and Cr₃Si lay about 0.1 to 0.2 eV per atom above measured ones, but those of Pt's alloys with Cr or Fe (CrPt₃, FePt, FePt₃ and Fe₃Pt) lay about as far below. A frozen 4f shell overstates the lanthanides' contraction. In our r²SCAN tests against measured cells, insulators' volumes were typically 2% too large with Pr or Nd and 1 to 2% too small with Dy to Tm, against 0.5% too large with Y, La or Lu.", "r²SCAN can give a metal moments that are too large, or that the real one lacks, and can choose the wrong order."], "structure": {"origin_choice": 2, "cell": {"a": 7.542}, "sites": [["Pr", "8a", 0.125, 0.125, 0.125], ["Fe", "16d", 0.5, 0.5, 0.5]], "relaxed_in": "r²SCAN", "before_relaxation": {"source": "a calculated one from the Materials Project", "space_group": "Fd-3m", "origin_choice": 2, "cell": {"a": 7.483}, "sites": [["Pr", "8a", 0.125, 0.125, 0.125], ["Fe", "16d", 0.5, 0.5, 0.5]]}}, "values": {"formation_energy_eV_per_atom": 0.221, "energy_above_hull_meV_per_atom": 221, "band_gap_eV": 0.0, "states_at_fermi_level_per_eV_per_atom": 0.89, "unenhanced_sommerfeld_coefficient_mJ_per_K2_per_mol_of_atoms": 2.1, "density_g_per_cm3": 7.82, "volume_Å3_per_atom": 17.88, "magnetic_order_without_4f_moments": "ferromagnetic", "kind_of_order_is_decided_in_this_method": true, "net_moment_without_4f_moments_μB_per_formula_unit": 4.07, "dimensions_of_bonding": 3, "is_polar": false, "nearest_neighbours_Å": {"Fe–Fe": 2.67, "Pr–Fe": 3.13}, "neighbours": {"Pr": "12 Fe at 3.13 Å and 4 Pr at 3.27 Å", "Fe": "6 Fe at 2.67 Å and 6 Pr at 3.13 Å [icosahedron]"}, "lowest_mixture_of_other_formulas": [{"formula": "Fe", "share_of_atoms": 0.667}, {"formula": "Pr", "share_of_atoms": 0.333}], "energy_above_that_mixture_meV_per_atom": 221}, "notes_on_the_results": {"notes": ["The formation energy is relative to double hcp Pr and ferromagnetic bcc Fe.", "Another structure of this formula, one built by analogy with a form of TbFe₂, in space group P6_3/mmc, lies 30 meV per atom below the crystal. That structure has a formation energy of 0.191 eV per atom and 18.7 Å³ per atom, and is listed with 12 atoms in its primitive cell. On its own mesh of k-points, that structure's gap is zero in r²SCAN.", "The relaxed crystal is itself among the listed phases, one from the Materials Project, and the Materials Project or the COD lists a sample in its space group."]}, "run_times": {"relaxation_and_ground_state": ["The learned potential PET-OMat, first guess at the structure, which DFT may not use (6 atoms): 8 s on 4 vCPUs (AMD EPYC).", "Our DFT code, r²SCAN single point, 2 runs (6 atoms, spin-polarised): 7 s (5×5×5 k-mesh) and 14 s (432 k-points, light settings) on 4 vCPUs (AMD EPYC).", "Our DFT code, r²SCAN relaxation (6 atoms, 7×7×7 k-mesh, spin-polarised, 6 steps): 13 s on 4 vCPUs (AMD EPYC).", "Our DFT code, r²SCAN relaxation, 2 runs (spin-polarised): 14 s (6 atoms, 7×7×7 k-mesh, 7 steps) and 29 s (12 atoms, 196 k-points, 6 steps) on 16 vCPUs (AMD EPYC).", "Our DFT code, r²SCAN single point, 8 runs: from 7 s (6 atoms, 432 k-points, light settings) to 52 s (12 atoms, 216 k-points, spin-polarised, light settings) on 4 vCPUs (AMD EPYC), summing to 3.1 min.", "Our DFT code, r²SCAN single point (12 atoms, 512 k-points, spin-polarised): 17 s on 16 vCPUs (AMD EPYC).", "Our DFT code, r²SCAN single point with band energies (6 atoms, 1,024 k-points, bands at 83 k-points, spin-polarised): 17 s on 4 vCPUs (AMD EPYC).", "Together these used 32 vCPU-minutes."]}}